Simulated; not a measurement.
{"formula": "CsK2Ho(PO4)2", "space_group": "P-3m1", "property": "electric field gradients and quadrupole couplings", "method": {"name": "r²SCAN", "program": "our DFT code", "known_error": "In our tests on 74 crystals, 83 quadrupole couplings of various elements lay typically 10% from the measured ones, and within 25% four times in five, though small ones can be far off."}, "notes": ["The gradients are for atoms at rest. Vzz is the tensor's principal value of largest size. A coupling is the size of eQVzz/h, for the isotope's tabulated quadrupole moment Q (Stone, IAEA, INDC(NDS)-0833, 2021). A site's number counts its element's sites in the structure's order.", "Any hyperfine field from the 4f moments of Ho is left out.", "The remaining notes are on the crystal's structure and ground state.", "Ho is calculated as trivalent, with its 4f electrons held in the core, so their moment and levels are left out. Its PAW file is pslibrary's, regenerated with an added f projector that was set by agreement with VASP.", "The gap in r²SCAN is usually too narrow, but the 4f levels that are left out, above all Pr's and Tb's, can really lie inside a wide gap, and make the real one narrower still."], "values": {"sites": {"Cs": {"Vzz_1e21_V_per_m2": -0.22, "asymmetry": 0.0, "isotope": "133Cs", "quadrupole_coupling_size_MHz": 0.018, "highest_NQR_line_MHz": 0.004}, "K": {"Vzz_1e21_V_per_m2": -0.098, "asymmetry": 0.0, "Vzz_axis": "along c (towards a neighbouring O)", "isotope": "39K", "quadrupole_coupling_size_MHz": 0.142, "highest_NQR_line_MHz": 0.071}, "Ho": {"Vzz_1e21_V_per_m2": null}, "P": {"Vzz_1e21_V_per_m2": -2.62, "asymmetry": 0.0}, "O1": {"Vzz_1e21_V_per_m2": 7.67, "asymmetry": 0.0, "isotope": "17O", "quadrupole_coupling_size_MHz": 4.75, "highest_NQR_line_MHz": 1.42}, "O2": {"Vzz_1e21_V_per_m2": 8.5, "asymmetry": 0.09, "isotope": "17O", "quadrupole_coupling_size_MHz": 5.26, "highest_NQR_line_MHz": 1.58}}}, "structure": {"cell": {"a": 5.651, "c": 7.955}, "sites": [["Cs", "1a", 0, 0, 0], ["K", "2d", "1/3", "2/3", 0.254], ["Ho", "1b", 0, 0, 0.5], ["P", "2d", "1/3", "2/3", 0.7313], ["O", "2d", "1/3", "2/3", 0.9214], ["O", "6i", 0.1849, 0.8151, 0.6624]], "relaxed_in": "r²SCAN", "starting_structure": "a measured one from the Crystallography Open Database"}, "ground_state": {"method": "r²SCAN", "program": "our DFT code", "energy_above_hull_meV_per_atom": 0, "magnetic_order_without_4f_moments": "none"}, "notes_on_the_results": {"notes": ["In 10²¹ V/m², Vzz comes out as +4.08 (asymmetry 0.00) at Ho. That isn't given as a value, since the 4f electrons are frozen as a round shell, which leaves out their own gradient."]}, "run_times": {"this_property": ["Our DFT code, r²SCAN single point with electric field gradients (14 atoms, 240 k-points): 12 s on 4 vCPUs (AMD EPYC)."]}}